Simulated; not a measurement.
{"formula": "Sc5Pt4In", "space_group": "P4/mmm", "property": "electric field gradients and quadrupole couplings", "method": {"name": "r²SCAN", "program": "dft", "known_error": "In our tests on 74 crystals, 83 quadrupole couplings of various elements lay typically 10% from the measured ones, and within 25% four times in five, though small ones can be far off."}, "notes": ["Spin–orbit coupling is left out, which can move the gradients at and beside Pt and In. In our tests it moved some heavy elements' by next to nothing, and Bi's in Bi₂Se₃ by over half."], "caution": "Some of these results are doubtful; see the notes after them.", "values": {"sites": null}, "structure": {"cell": {"a": 3.285, "c": 17.345}, "sites": [["Sc", "1a", 0, 0, 0], ["Sc", "2g", 0, 0, 0.1893], ["Sc", "2g", 0, 0, 0.3771], ["Pt", "2h", 0.5, 0.5, 0.0944], ["Pt", "2h", 0.5, 0.5, 0.2855], ["In", "1d", 0.5, 0.5, 0.5]], "relaxed_in": "r²SCAN", "starting_structure": "a calculated one from the Alexandria database"}, "ground_state": {"method": "r²SCAN", "program": "dft", "energy_above_hull_meV_per_atom": 29, "magnetic_order": "none"}, "notes_on_the_results": {"notes": ["The gradients are for atoms at rest. Vzz is the tensor's principal value of largest size, in 10²¹ V/m², and η its asymmetry. A site's number counts its element's sites in the structure's order. None is given as a value, since a gradient at Pt didn't settle.", "The gradient at Pt1 didn't settle, since its Vzz of about +1.17 changes by 0.45 on a coarser mesh of k-points.", "At Pt2, Vzz = +3.56 along c and η = 0. A coarser mesh of k-points changes it by 7%.", "By Löwdin's projections, Pt2's d orbitals hold 9.04 electrons, and dxy + dx²−y² − (dxz + dyz)/2 − dz² is −0.01, with z along the axis of Vzz. These counts move charge from anions to cations, so they compare only between sites with like neighbours, and to about 0.03 electron. A positive imbalance makes Vzz more positive, but uneven p orbitals, which aren't counted, often outweigh it.", "Vzz at other sites: Sc1 −0.11, Sc2 −0.32, Sc3 +0.63, In −7.54.", "At another element's site that isn't called unsure, a coarser mesh of k-points may change the gradient by up to a quarter, or by 0.04 × 10²¹ V/m² where it is small."]}, "run_times": {"this_property": ["r²SCAN single point with electric field gradients, 2 runs (10 atoms, 800 eV cutoff): 27 s (1,024 k-points) and 55 s (2,166 k-points) on 16 vCPUs (Intel Xeon).", "r²SCAN single point (10 atoms, 484 k-points): 13 s on 4 vCPUs (AMD EPYC).", "Together these used 23 vCPU-minutes."]}}